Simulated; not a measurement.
{"formula": "Ta9VO25", "space_group": "I-4", "property": "point defect", "of": {"defect": "interstitial H"}, "method": {"name": "r²SCAN supercell at one k-point, searched from several starting structures in PBEsol, corrected for its size, and set against HSE06's band edges", "program": "VASP 6.6.1, with our DFT code for the band edges and the permittivity, and pydefect 0.10.1 for the correction", "known_error": "Hydrogen's levels were 0.07 eV from measured ones on average in eight semiconductors, though in wide gaps it came out deep where a shallow state is also seen; formation energies were 0.5 eV off for Schottky and Frenkel pairs, nearly all in halides, and a like calculation of neutral oxygen vacancies was 0.8 eV off."}, "notes": ["Charges from +1 to −1 were calculated, in a supercell of 105 atoms whose images lie 11.5 Å apart. There, at one mean-value k-point, away from Γ, VASP relaxed ten defect structures with PBEsol, and then, with r²SCAN, the best at each charge that the defect held. A relaxation stops, often at its first step in the second functional, once it is predicted to gain under 4 meV more in the first or 8 meV in the second, and that gain is counted. One that runs out of steps may have up to 50 meV left. The size correction (after Kumagai and Oba) uses a static permittivity of 35 to 55 by axis.", "Only its likeliest places were calculated, so a lower one may have been missed. Only the nearest neighbours are listed, so longer bonds may be left out. In such a compound of Ta and V, HSE06's gap may be too wide as well as too narrow, and the levels' depths err with it. The edges' error also passes into the formation energies of charged states, and of those with a shallow or localised carrier.", "The remaining notes are on the crystal's structure and ground state.", "In our tests on thirteen oxides of pentavalent V, the gap in r²SCAN was from 13% narrower than the measured one to 30% wider, and more often wider."], "caution": "Some of these results are doubtful; see the notes after them.", "structure": {"cell": {"a": 15.734, "c": 3.828}, "sites": [["Ta", "2a", 0, 0, 0], ["Ta", "8g", 0.1033, 0.2201, 0.9984], ["Ta", "8g", 0.1184, 0.6764, 0.997], ["V", "2c", 0, 0.5, 0.25], ["O", "2b", 0, 0, 0.5], ["O", "8g", 0.0114, 0.7211, 0.9954], ["O", "8g", 0.052, 0.1157, 0], ["O", "8g", 0.0563, 0.4275, 0.4885], ["O", "8g", 0.1128, 0.2524, 0.4975], ["O", "8g", 0.1475, 0.6585, 0.5024], ["O", "8g", 0.1767, 0.7833, 0.0066]], "relaxed_in": "r²SCAN", "starting_structure": "a calculated one from the Materials Project"}, "values": {"host_band_gap_eV": 4.05, "stable_charges": [1], "further_charges_may_be_stable": true, "transition_levels": [], "formation_energy_with_fermi_level_at_valence_band_top_eV": {"+1": -2.46}, "formation_energy_with_fermi_level_in_mid_gap_eV": -0.43, "growth_for_these_energies": {"favours_the_defect": "most", "chemical_potentials_from_elements_at_0_K_eV": {"H": -0.71}, "in_equilibrium_with": ["H₂ gas at 1000 K and 1 bar"]}}, "ground_state": {"method": "r²SCAN", "program": "our DFT code", "energy_above_hull_meV_per_atom": 0, "magnetic_order": "none"}, "notes_on_the_results": {"notes": ["Aligned by the mean electrostatic potential, HSE06's valence-band top lies 0.70 eV below r²SCAN's, and its conduction-band bottom 0.35 eV above r²SCAN's, whose gap is 3.00 eV with the supercell's settings. These values leave out spin–orbit coupling, which hardly changes the ground state's gap. Unless it is said below, a deep level stays put while those edges move, so its depth changes by that edge's shift.", "It isn't known whether the defect can turn negative.", "At a charge of +1, it has 1 O at 1.03 Å. At a charge of 0 the defect has the localised electron. 72% of its orbital is on one V. The V's 4 bonds to O, of 1.70 to 1.74 Å, lengthen by 0.05 Å.", "The following capture's numbers are only for information, and aren't settled, since the energy of one of its two charges isn't. At a charge of 0 the defect can capture a hole from the valence-band top, which frees 3.27 eV. The atoms then move, by 1.8 amu^½ Å in mass-weighted distance, and give 0.93 eV to phonons, so the emission peaks at 2.34 eV. Of that relaxation, 0.31 eV is the correction for the cell's size, mostly for the ions' polarisation beyond it. The motion and its forces are only those within the cell. By the forces that set off that motion, the phonons' mean energy is 96 meV, and so the Huang–Rhys factor is 9.7. That makes the band 0.71 eV wide at half its height in the cold, and 0.72 eV at 300 K. The two states' parabolas cross 1.5 eV up, which is the classical barrier to capture without light. Any error in HSE06's gap passes into these energies.", "An electron traps itself beside it by 0.78 eV, and in the perfect crystal by 0.65 eV, so the defect hardly binds it, and the energy and levels at a charge of 0 aren't counted.", "These numbers aren't settled, and are only for information. With the Fermi level at the valence-band top, the formation energy came out at 0.81 eV at a charge of 0 and 5.71 eV at −1. A localised carrier's energy is from an orbital of the distorted cell without it, and moves with its band edge from r²SCAN to HSE06. Counted from the valence-band top, the runs put the level (+1/0) at 3.27 eV.", "H₂ is taken as no richer than at 1000 K and 1 bar, and all else is at 0 K. Steam and hydrogen's other gaseous compounds are counted only as solids at 0 K, so in a crystal that hydrogen reduces easily the true formation energy is higher. With the Fermi level less than 2.46 eV above the valence-band top its energy is below zero, so it would form until it had pushed the Fermi level back."]}, "run_times": {"this_property": ["Our DFT code, r²SCAN single point (35 atoms, 24 k-points): 26 s on 4 vCPUs (AMD EPYC).", "Our DFT code, HSE06 single point with band energies (35 atoms, 24 k-points, bands at 3 k-points): 5.2 min on 16 vCPUs (AMD EPYC).", "Our DFT code, r²SCAN single point with band energies (35 atoms, 40 k-points, bands at 4 k-points): 15 s on 16 vCPUs (AMD EPYC).", "Our DFT code, r²SCAN DFPT Γ-point phonons, permittivity and Born charges with their ground state (35 atoms, 24 k-points, further k-points of its own for the field's response): 2.6 min on 16 vCPUs (AMD EPYC).", "Our DFT code, r²SCAN DFPT Γ-point phonons with their ground state (35 atoms, 80 k-points): 4.8 min on 16 vCPUs (AMD EPYC).", "pydefect, finite-size charge corrections, 15 runs: 2 to 4 s each on 4 vCPUs, summing to 39 s.", "Its runs, timed or not, include those on the perfect crystal, and any on an element, but not those behind its hull of competing phases."]}}